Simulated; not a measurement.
{"formula": "CaGa2As2", "space_group": "P6_3/mmc", "property": "point defect", "of": {"defect": "S on As's site"}, "method": {"name": "HSE06 supercell at one k-point, with the atoms held where r²SCAN left them after a search in PBEsol, and corrected for its size", "program": "VASP 6.6.1, with our DFT code for the band gap and the permittivities, and pydefect 0.10.1 for the correction"}, "notes": ["Only the nearest neighbours are listed, so longer bonds may be left out."], "caution": "Some of these results are doubtful; see the notes after them.", "structure": {"cell": {"a": 3.975, "c": 16.729}, "sites": [["Ca", "2a", 0, 0, 0], ["Ga", "4f", "1/3", "2/3", 0.1769], ["As", "4f", "1/3", "2/3", 0.6153]], "relaxed_in": "r²SCAN", "starting_structure": "a guess, made by putting other elements into another crystal's structure, and relaxing or resizing it with learned potentials"}, "values": {"host_band_gap_eV": 0.48}, "ground_state": {"method": "r²SCAN", "program": "our DFT code", "energy_above_hull_meV_per_atom": 0, "magnetic_order": "none"}, "notes_on_the_results": {"notes": ["Charges from +1 to −1 were calculated, in a supercell of 70 atoms whose images lie 10.5 Å apart. There, at one mean-value k-point, away from Γ, VASP relaxed twelve defect structures with PBEsol, and then, with r²SCAN, the best at each charge that the defect held. A relaxation stops, often at its first step in the second functional, once it is predicted to gain under 4 meV more in the first or 8 meV in the second, and that gain is counted. One that runs out of steps may have up to 50 meV left. The size correction (after Kumagai and Oba) uses a static permittivity of 16 to 20 by axis, from our DFT code's perturbation theory with r²SCAN. That functional gives this crystal a direct gap of only 0.44 eV, so the permittivity is a rough one, from a coarse k-mesh that avoids the points of high symmetry.", "VASP then ran HSE06 on two of the defect's structures and on the perfect cell, with the atoms held. Those are the states that were stable in r²SCAN or might become so, and the hybrid hasn't tested any other charge. The valence-band top is the perfect cell's highest level, moved by r²SCAN's step from its k-point to the true top, and the gap of 0.5 eV is HSE06's by our DFT code.", "As the Fermi level rises through the gap, the defect's charge seems to go from +1 to −1. (+1/−1) isn't settled: at a charge of 0, the search for a trapped electron found only one that has at most a quarter of its orbital on any one atom, and whose depth this method can't give. Whatever that state's energy, the charges +1 and −1 cross 0.43 eV above the valence-band top and 0.05 eV below the conduction-band bottom, so the donor level is at least that deep. The charge of −1 may not be stable at all, since the state at a charge of 0 may lie lower.", "Counting from the valence-band top, the study from r²SCAN's energies, in the same gap, has (+1/−1) unsettled at 0.34 eV. Not all of that study's levels are settled.", "At a charge of +1, it has 3 Ga at 2.55 to 2.58 Å and 3 Ca at 2.99 Å, where As had 3 Ga at 2.52 Å and 3 Ca at 3.00 Å. At a charge of −1, it has 2 Ga at 2.45 to 2.48 Å and 3 Ca at 2.79 to 2.92 Å, where As had 3 Ga at 2.52 Å and 3 Ca at 3.00 Å (of which 1 Ga is now 4.36 Å away), and one Ga atom has moved 1.6 Å away from the defect's site.", "The remaining notes are on the crystal's structure and ground state.", "In r²SCAN, a gap as narrow as this crystal's is often half the real one, or less."], "on_the_method": {"known_error": "Twenty donors' levels were 0.13 eV from measured ones on average, but the eight deeper than 0.1 eV were 0.3 off and the worst 1.2."}}, "run_times": {"this_property": ["Our DFT code, r²SCAN single point (10 atoms, 72 k-points): 11 s on 4 vCPUs (Intel Xeon).", "Our DFT code, HSE06 single point with band energies, 2 runs (10 atoms, 98 k-points): 47 s (bands at 1 k-point) and 58 s (bands at 3 k-points) on 16 vCPUs (AMD EPYC).", "Our DFT code, r²SCAN single point with band energies (10 atoms, 128 k-points, bands at 4 k-points): 11 s on 4 vCPUs (Intel Xeon).", "Our DFT code, r²SCAN DFPT permittivity and Born charges with their ground state (10 atoms, 72 k-points): 87 s on 16 vCPUs (AMD EPYC).", "Our DFT code, r²SCAN DFPT Γ-point phonons with their ground state (10 atoms, 72 k-points): 12 min on 16 vCPUs (Intel Xeon).", "pydefect, finite-size charge corrections, 24 runs: 2 to 3 s each on 4 vCPUs, summing to 62 s.", "Its runs, timed or not, include those on the perfect crystal, and the semilocal search for the defect's structures."]}}